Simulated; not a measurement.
{"series": "a molecule that passivates one dangling bond and frees an H atom (at H107, a dangling bond on Ge, backed by two Si and one Ge) in a stack of SiO₂ on relaxed Si₀.₂₅Ge₀.₇₅(001), by the molecule", "what_changes": "the molecule", "about": "These values are gathered from the members' own records, and the series may have further members that aren't given here. A pair of members is compared in the methods that have both. The methods disagree on it if two put it in opposite orders, each by more than any stated margin, and it's otherwise too close to tell if one is within that margin. Signs are counted likewise. A percentage is null where the mean size is within the margin. Agreement between methods doesn't show that they're right.", "quantities": [{"quantity": "the barrier from the start, in eV", "methods_and_checks": ["Plane-wave PAW DFT, with waves that fade out about a cutoff of 510 eV and end at 561, the one k-point (¼, ¼, ¼) and 0.01 eV of Gaussian smearing. A learned potential proposed each route, and r²SCAN and HSE06 each relaxed its ends and its elastic band, unless a member's note says otherwise. The other hybrids are single points on HSE06's path, and the other functionals on r²SCAN's. Each member has its own lowest route, so the partner atoms can differ, as well as what the series changes. A route has a start and an end. Each is this route's own local minimum, with the reactants or the products side by side, and their lowest form can lie well under it. A site alone was relaxed once from the clean stack's structure, with no search for lower forms. Against 10 measured activation energies of H₂'s reaction with dangling bonds and of the H's loss, with zero-point terms, HSE06 was 0.35 eV off on average (16% of their size). That missed our marks, but beat predicting no change between like cases. The others' mean misses were: HISS 0.36 eV (17%), r²SCAN 0.39 eV (18%). At the Si and Ge of a channel, its barriers counted from H₂ in the gas were on average 0.33 eV too low (21%), and its energies to free an H atom 0.48 eV too high (18%). Some of the measured barriers count from H₂ dissolved in the oxide, which could move that first error by 0.1 eV (6%) either way. Those are all in Si, SiGe, SiC or SiO₂, and no other material's, passivant's or step's energy was checked. On SiO₂ on relaxed Si₀.₂₅Ge₀.₇₅(001): The alloy's order has two planes of pure Ge and two of half Ge in turn, which a trend with depth will follow."], "members": [{"member": "HCl", "note": "In HSE06 and r²SCAN the H that is given off ends bonded to Si92, and not as a free atom.", "HSE06": 0.89, "HISS": 1.11, "LC-ωPBE": 1.29, "r²SCAN": 0.89, "r²SCAN+rVV10": 0.9, "RPBE": 0.67}, {"member": "HF", "note": "In HSE06 and r²SCAN the H that is given off ends bonded to Si92, and not as a free atom.", "HSE06": 1.72, "HISS": 1.91, "LC-ωPBE": 1.85, "r²SCAN": 1.63, "r²SCAN+rVV10": 1.63, "RPBE": 1.48}, {"member": "H₂", "note": "In HSE06 and r²SCAN the H that is given off ends bonded to Si92, and not as a free atom.", "HSE06": 1.39, "HISS": 1.38, "LC-ωPBE": 1.29, "r²SCAN": 1.35, "r²SCAN+rVV10": 1.34, "RPBE": 1.49}, {"member": "H₂O", "note": "In HSE06 and r²SCAN the H that is given off ends bonded to Si92, and not as a free atom.", "HSE06": 1.52, "HISS": 1.69, "LC-ωPBE": 1.66, "r²SCAN": 1.46, "r²SCAN+rVV10": 1.46, "RPBE": 1.35}, {"member": "NH₃", "note": "In HSE06 the step between the relaxed ends differs from its name, as Si117–N213 also forms. In HSE06 and r²SCAN the H that is given off ends bonded to Si92, and not as a free atom. In HSE06 and r²SCAN the program warned that an end may lie above its minimum, which would make the barrier from it too low. In HSE06 the path dips at least 0.18 eV under its start on that side of the top, so the barrier from that dip is higher. In r²SCAN the path dips at least 0.11 eV under its start on that side of the top, so the barrier from that dip is higher. In r²SCAN another route's end, with the products placed otherwise, lies 0.08 eV under this one's, so the barrier from there is that much higher. The two paths differ in whether Si117–N213 changes, so some of the functionals' spread may come from that.", "HSE06": 1.59, "HISS": 1.69, "LC-ωPBE": 1.58, "r²SCAN": 1.54, "r²SCAN+rVV10": 1.55, "RPBE": 1.51}], "agreement": {"margin": 0.05, "all methods": {"on_each_member's_sign": {"agree": 5, "disagree": 0}, "on_each_pair's_order": {"agree": 4, "disagree": 2, "too_close_to_tell": 4}}, "HISS against HSE06": {"on_each_member's_sign": {"agree": 5, "disagree": 0}, "on_each_pair's_order": {"agree": 9, "disagree": 0, "too_close_to_tell": 1}, "mean_difference": 0.134, "mean_absolute_difference_as_percent_of_the_mean_size": 9.7, "mean_absolute_difference_in_changes_between_members_as_percent_of_their_mean_size": 29.6}, "LC-ωPBE against HSE06": {"on_each_member's_sign": {"agree": 5, "disagree": 0}, "on_each_pair's_order": {"agree": 8, "disagree": 1, "too_close_to_tell": 1}, "mean_difference": 0.112, "mean_absolute_difference_as_percent_of_the_mean_size": 11.0, "mean_absolute_difference_in_changes_between_members_as_percent_of_their_mean_size": 61.8}, "r²SCAN against HSE06": {"on_each_member's_sign": {"agree": 5, "disagree": 0}, "on_each_pair's_order": {"agree": 10, "disagree": 0}, "mean_difference": -0.048, "mean_absolute_difference_as_percent_of_the_mean_size": 3.4, "mean_absolute_difference_in_changes_between_members_as_percent_of_their_mean_size": 10.8}, "r²SCAN+rVV10 against HSE06": {"on_each_member's_sign": {"agree": 5, "disagree": 0}, "on_each_pair's_order": {"agree": 10, "disagree": 0}, "mean_difference": -0.046, "mean_absolute_difference_as_percent_of_the_mean_size": 3.5, "mean_absolute_difference_in_changes_between_members_as_percent_of_their_mean_size": 11.8}, "RPBE against HSE06": {"on_each_member's_sign": {"agree": 5, "disagree": 0}, "on_each_pair's_order": {"agree": 6, "disagree": 1, "too_close_to_tell": 3}, "mean_difference": -0.122, "mean_absolute_difference_as_percent_of_the_mean_size": 11.4, "mean_absolute_difference_in_changes_between_members_as_percent_of_their_mean_size": 44.1}}}, {"quantity": "the reverse barrier, in eV", "methods_and_checks": ["Plane-wave PAW DFT, with waves that fade out about a cutoff of 510 eV and end at 561, the one k-point (¼, ¼, ¼) and 0.01 eV of Gaussian smearing. A learned potential proposed each route, and r²SCAN and HSE06 each relaxed its ends and its elastic band, unless a member's note says otherwise. The other hybrids are single points on HSE06's path, and the other functionals on r²SCAN's. Each member has its own lowest route, so the partner atoms can differ, as well as what the series changes. A route has a start and an end. Each is this route's own local minimum, with the reactants or the products side by side, and their lowest form can lie well under it. A site alone was relaxed once from the clean stack's structure, with no search for lower forms. Against 10 measured activation energies of H₂'s reaction with dangling bonds and of the H's loss, with zero-point terms, HSE06 was 0.35 eV off on average (16% of their size). That missed our marks, but beat predicting no change between like cases. The others' mean misses were: HISS 0.36 eV (17%), r²SCAN 0.39 eV (18%). At the Si and Ge of a channel, its barriers counted from H₂ in the gas were on average 0.33 eV too low (21%), and its energies to free an H atom 0.48 eV too high (18%). Some of the measured barriers count from H₂ dissolved in the oxide, which could move that first error by 0.1 eV (6%) either way. Those are all in Si, SiGe, SiC or SiO₂, and no other material's, passivant's or step's energy was checked. On SiO₂ on relaxed Si₀.₂₅Ge₀.₇₅(001): The alloy's order has two planes of pure Ge and two of half Ge in turn, which a trend with depth will follow."], "members": [{"member": "HCl", "note": "In HSE06 and r²SCAN the H that is given off ends bonded to Si92, and not as a free atom.", "HSE06": 1.07, "HISS": 1.23, "LC-ωPBE": 1.37, "r²SCAN": 1.08, "r²SCAN+rVV10": 1.08, "RPBE": 0.94}, {"member": "HF", "note": "In HSE06 and r²SCAN the H that is given off ends bonded to Si92, and not as a free atom.", "HSE06": 1.28, "HISS": 1.48, "r²SCAN": 1.32, "r²SCAN+rVV10": 1.31}, {"member": "H₂", "note": "In HSE06 and r²SCAN the H that is given off ends bonded to Si92, and not as a free atom.", "HSE06": 1.15, "HISS": 1.16, "r²SCAN": 1.13, "r²SCAN+rVV10": 1.11}, {"member": "H₂O", "note": "In HSE06 and r²SCAN the H that is given off ends bonded to Si92, and not as a free atom.", "HSE06": 0.95, "HISS": 1.11, "LC-ωPBE": 1.14, "r²SCAN": 0.96, "r²SCAN+rVV10": 0.95, "RPBE": 0.8}, {"member": "NH₃", "note": "In HSE06 the step between the relaxed ends differs from its name, as Si117–N213 also forms. In HSE06 and r²SCAN the H that is given off ends bonded to Si92, and not as a free atom. In HSE06 and r²SCAN the program warned that an end may lie above its minimum, which would make the barrier from it too low. In HSE06 the path dips at least 0.18 eV under its start on that side of the top, so the barrier from that dip is higher. In r²SCAN the path dips at least 0.11 eV under its start on that side of the top, so the barrier from that dip is higher. In r²SCAN another route's end, with the products placed otherwise, lies 0.08 eV under this one's, so the barrier from there is that much higher. The two paths differ in whether Si117–N213 changes, so some of the functionals' spread may come from that.", "HSE06": 0.96, "HISS": 1.07, "LC-ωPBE": 1.19, "r²SCAN": 0.71, "r²SCAN+rVV10": 0.7, "RPBE": 0.55}], "agreement": {"margin": 0.05, "all methods": {"on_each_member's_sign": {"agree": 5, "disagree": 0}, "on_each_pair's_order": {"agree": 7, "disagree": 1, "too_close_to_tell": 2}}, "HISS against HSE06": {"on_each_member's_sign": {"agree": 5, "disagree": 0}, "on_each_pair's_order": {"agree": 7, "disagree": 1, "too_close_to_tell": 2}, "mean_difference": 0.128, "mean_absolute_difference_as_percent_of_the_mean_size": 11.8, "mean_absolute_difference_in_changes_between_members_as_percent_of_their_mean_size": 50.6}, "r²SCAN against HSE06": {"on_each_member's_sign": {"agree": 5, "disagree": 0}, "on_each_pair's_order": {"agree": 8, "disagree": 0, "too_close_to_tell": 2}, "mean_difference": -0.042, "mean_absolute_difference_as_percent_of_the_mean_size": 6.1, "mean_absolute_difference_in_changes_between_members_as_percent_of_their_mean_size": 71.8}, "r²SCAN+rVV10 against HSE06": {"on_each_member's_sign": {"agree": 5, "disagree": 0}, "on_each_pair's_order": {"agree": 8, "disagree": 0, "too_close_to_tell": 2}, "mean_difference": -0.052, "mean_absolute_difference_as_percent_of_the_mean_size": 6.3, "mean_absolute_difference_in_changes_between_members_as_percent_of_their_mean_size": 74.1}, "LC-ωPBE against HSE06": {"on_each_member's_sign": {"agree": 3, "disagree": 0}, "on_each_pair's_order": {"agree": 2, "disagree": 0, "too_close_to_tell": 1}, "mean_difference": 0.24, "mean_absolute_difference_as_percent_of_the_mean_size": 24.2, "mean_absolute_difference_in_changes_between_members_as_percent_of_their_mean_size": 91.7}, "RPBE against HSE06": {"on_each_member's_sign": {"agree": 3, "disagree": 0}, "on_each_pair's_order": {"agree": 2, "disagree": 0, "too_close_to_tell": 1}, "mean_difference": -0.23, "mean_absolute_difference_as_percent_of_the_mean_size": 23.2, "mean_absolute_difference_in_changes_between_members_as_percent_of_their_mean_size": 233.3}}}, {"quantity": "the reaction energy, in eV", "methods_and_checks": ["Plane-wave PAW DFT, with waves that fade out about a cutoff of 510 eV and end at 561, the one k-point (¼, ¼, ¼) and 0.01 eV of Gaussian smearing. A learned potential proposed each route, and r²SCAN and HSE06 each relaxed its ends and its elastic band, unless a member's note says otherwise. The other hybrids are single points on HSE06's path, and the other functionals on r²SCAN's. Each member has its own lowest route, so the partner atoms can differ, as well as what the series changes. A route has a start and an end. Each is this route's own local minimum, with the reactants or the products side by side, and their lowest form can lie well under it. A site alone was relaxed once from the clean stack's structure, with no search for lower forms. Against 10 measured activation energies of H₂'s reaction with dangling bonds and of the H's loss, with zero-point terms, HSE06 was 0.35 eV off on average (16% of their size). That missed our marks, but beat predicting no change between like cases. The others' mean misses were: HISS 0.36 eV (17%), r²SCAN 0.39 eV (18%). At the Si and Ge of a channel, its barriers counted from H₂ in the gas were on average 0.33 eV too low (21%), and its energies to free an H atom 0.48 eV too high (18%). Some of the measured barriers count from H₂ dissolved in the oxide, which could move that first error by 0.1 eV (6%) either way. Those are all in Si, SiGe, SiC or SiO₂, and no other material's, passivant's or step's energy was checked. On SiO₂ on relaxed Si₀.₂₅Ge₀.₇₅(001): The alloy's order has two planes of pure Ge and two of half Ge in turn, which a trend with depth will follow."], "members": [{"member": "HCl", "note": "In HSE06 and r²SCAN the H that is given off ends bonded to Si92, and not as a free atom.", "HSE06": -0.17, "HISS": -0.12, "LC-ωPBE": -0.08, "r²SCAN": -0.19, "r²SCAN+rVV10": -0.17, "RPBE": -0.28}, {"member": "HF", "note": "In HSE06 and r²SCAN the H that is given off ends bonded to Si92, and not as a free atom.", "HSE06": 0.44, "HISS": 0.43, "r²SCAN": 0.31, "r²SCAN+rVV10": 0.32}, {"member": "H₂", "note": "In HSE06 and r²SCAN the H that is given off ends bonded to Si92, and not as a free atom.", "HSE06": 0.24, "HISS": 0.22, "r²SCAN": 0.22, "r²SCAN+rVV10": 0.23}, {"member": "H₂O", "note": "In HSE06 and r²SCAN the H that is given off ends bonded to Si92, and not as a free atom.", "HSE06": 0.57, "HISS": 0.58, "LC-ωPBE": 0.52, "r²SCAN": 0.5, "r²SCAN+rVV10": 0.5, "RPBE": 0.55}, {"member": "NH₃", "note": "In HSE06 the step between the relaxed ends differs from its name, as Si117–N213 also forms. In HSE06 and r²SCAN the H that is given off ends bonded to Si92, and not as a free atom. In HSE06 and r²SCAN the program warned that an end may lie above its minimum, which would make the barrier from it too low. In HSE06 the path dips at least 0.18 eV under its start on that side of the top, so the barrier from that dip is higher. In r²SCAN the path dips at least 0.11 eV under its start on that side of the top, so the barrier from that dip is higher. In r²SCAN another route's end, with the products placed otherwise, lies 0.08 eV under this one's, so the barrier from there is that much higher. The two paths differ in whether Si117–N213 changes, so some of the functionals' spread may come from that.", "HSE06": 0.63, "HISS": 0.61, "LC-ωPBE": 0.38, "r²SCAN": 0.83, "r²SCAN+rVV10": 0.84, "RPBE": 0.96}], "agreement": {"margin": 0.05, "all methods": {"on_each_member's_sign": {"agree": 5, "disagree": 0}, "on_each_pair's_order": {"agree": 9, "disagree": 1}}, "HISS against HSE06": {"on_each_member's_sign": {"agree": 5, "disagree": 0}, "on_each_pair's_order": {"agree": 9, "disagree": 0, "too_close_to_tell": 1}, "mean_difference": 0.002, "mean_absolute_difference_as_percent_of_the_mean_size": 5.4, "mean_absolute_difference_in_changes_between_members_as_percent_of_their_mean_size": 8.8}, "r²SCAN against HSE06": {"on_each_member's_sign": {"agree": 5, "disagree": 0}, "on_each_pair's_order": {"agree": 10, "disagree": 0}, "mean_difference": -0.008, "mean_absolute_difference_as_percent_of_the_mean_size": 21.5, "mean_absolute_difference_in_changes_between_members_as_percent_of_their_mean_size": 36.8}, "r²SCAN+rVV10 against HSE06": {"on_each_member's_sign": {"agree": 5, "disagree": 0}, "on_each_pair's_order": {"agree": 10, "disagree": 0}, "mean_difference": 0.002, "mean_absolute_difference_as_percent_of_the_mean_size": 20.0, "mean_absolute_difference_in_changes_between_members_as_percent_of_their_mean_size": 37.8}, "LC-ωPBE against HSE06": {"on_each_member's_sign": {"agree": 3, "disagree": 0}, "on_each_pair's_order": {"agree": 2, "disagree": 1}, "mean_difference": -0.07, "mean_absolute_difference_as_percent_of_the_mean_size": 28.5, "mean_absolute_difference_in_changes_between_members_as_percent_of_their_mean_size": 42.5}, "RPBE against HSE06": {"on_each_member's_sign": {"agree": 3, "disagree": 0}, "on_each_pair's_order": {"agree": 3, "disagree": 0}, "mean_difference": 0.0667, "mean_absolute_difference_as_percent_of_the_mean_size": 33.6, "mean_absolute_difference_in_changes_between_members_as_percent_of_their_mean_size": 55.0}}}, {"quantity": "the top's height over the separated reactants, with the site neutral, any molecule in the gas and any carrier at the band edge of Si₀.₂₅Ge₀.₇₅, in eV", "methods_and_checks": ["Plane-wave PAW DFT, with waves that fade out about a cutoff of 510 eV and end at 561, the one k-point (¼, ¼, ¼) and 0.01 eV of Gaussian smearing. A learned potential proposed each route, and r²SCAN and HSE06 each relaxed its ends and its elastic band, unless a member's note says otherwise. The other hybrids are single points on HSE06's path, and the other functionals on r²SCAN's. Each member has its own lowest route, so the partner atoms can differ, as well as what the series changes. A route has a start and an end. Each is this route's own local minimum, with the reactants or the products side by side, and their lowest form can lie well under it. A site alone was relaxed once from the clean stack's structure, with no search for lower forms. Against 10 measured activation energies of H₂'s reaction with dangling bonds and of the H's loss, with zero-point terms, HSE06 was 0.35 eV off on average (16% of their size). That missed our marks, but beat predicting no change between like cases. The others' mean misses were: HISS 0.36 eV (17%), r²SCAN 0.39 eV (18%). At the Si and Ge of a channel, its barriers counted from H₂ in the gas were on average 0.33 eV too low (21%), and its energies to free an H atom 0.48 eV too high (18%). Some of the measured barriers count from H₂ dissolved in the oxide, which could move that first error by 0.1 eV (6%) either way. Those are all in Si, SiGe, SiC or SiO₂, and no other material's, passivant's or step's energy was checked. On SiO₂ on relaxed Si₀.₂₅Ge₀.₇₅(001): The alloy's order has two planes of pure Ge and two of half Ge in turn, which a trend with depth will follow."], "members": [{"member": "HCl", "note": "In HSE06 and r²SCAN the H that is given off ends bonded to Si92, and not as a free atom.", "HSE06": 1.74, "HISS": 1.82, "LC-ωPBE": 2.04, "r²SCAN": 1.46, "r²SCAN+rVV10": 1.17, "RPBE": 2.22}, {"member": "HF", "note": "In HSE06 and r²SCAN the H that is given off ends bonded to Si92, and not as a free atom.", "HSE06": 1.61, "HISS": 1.74, "LC-ωPBE": 1.74, "r²SCAN": 1.34, "r²SCAN+rVV10": 1.19, "RPBE": 1.73}, {"member": "H₂", "note": "In HSE06 and r²SCAN the H that is given off ends bonded to Si92, and not as a free atom.", "HSE06": 1.59, "HISS": 1.53, "LC-ωPBE": 1.48, "r²SCAN": 1.5, "r²SCAN+rVV10": 1.39, "RPBE": 1.97}, {"member": "H₂O", "note": "In HSE06 and r²SCAN the H that is given off ends bonded to Si92, and not as a free atom.", "HSE06": 1.68, "HISS": 1.76, "LC-ωPBE": 1.77, "r²SCAN": 1.39, "r²SCAN+rVV10": 1.18, "RPBE": 2.0}, {"member": "NH₃", "note": "In HSE06 the step between the relaxed ends differs from its name, as Si117–N213 also forms. In HSE06 and r²SCAN the H that is given off ends bonded to Si92, and not as a free atom. In HSE06 and r²SCAN the program warned that an end may lie above its minimum, which would make the barrier from it too low. In HSE06 the path dips at least 0.18 eV under its start on that side of the top, so the barrier from that dip is higher. In r²SCAN the path dips at least 0.11 eV under its start on that side of the top, so the barrier from that dip is higher. In r²SCAN another route's end, with the products placed otherwise, lies 0.08 eV under this one's, so the barrier from there is that much higher. The two paths differ in whether Si117–N213 changes, so some of the functionals' spread may come from that.", "HSE06": 1.97, "HISS": 2.04, "LC-ωPBE": 2.06, "r²SCAN": 1.69, "r²SCAN+rVV10": 1.43, "RPBE": 2.39}], "agreement": {"margin": 0.05, "all methods": {"on_each_member's_sign": {"agree": 5, "disagree": 0}, "on_each_pair's_order": {"agree": 2, "disagree": 3, "too_close_to_tell": 5}}, "HISS against HSE06": {"on_each_member's_sign": {"agree": 5, "disagree": 0}, "on_each_pair's_order": {"agree": 8, "disagree": 0, "too_close_to_tell": 2}, "mean_difference": 0.06, "mean_absolute_difference_as_percent_of_the_mean_size": 4.9, "mean_absolute_difference_in_changes_between_members_as_percent_of_their_mean_size": 43.8}, "LC-ωPBE against HSE06": {"on_each_member's_sign": {"agree": 5, "disagree": 0}, "on_each_pair's_order": {"agree": 7, "disagree": 0, "too_close_to_tell": 3}, "mean_difference": 0.1, "mean_absolute_difference_as_percent_of_the_mean_size": 8.4, "mean_absolute_difference_in_changes_between_members_as_percent_of_their_mean_size": 96.6}, "r²SCAN against HSE06": {"on_each_member's_sign": {"agree": 5, "disagree": 0}, "on_each_pair's_order": {"agree": 6, "disagree": 1, "too_close_to_tell": 3}, "mean_difference": -0.242, "mean_absolute_difference_as_percent_of_the_mean_size": 14.1, "mean_absolute_difference_in_changes_between_members_as_percent_of_their_mean_size": 46.1}, "r²SCAN+rVV10 against HSE06": {"on_each_member's_sign": {"agree": 5, "disagree": 0}, "on_each_pair's_order": {"agree": 3, "disagree": 2, "too_close_to_tell": 5}, "mean_difference": -0.446, "mean_absolute_difference_as_percent_of_the_mean_size": 26.0, "mean_absolute_difference_in_changes_between_members_as_percent_of_their_mean_size": 96.6}, "RPBE against HSE06": {"on_each_member's_sign": {"agree": 5, "disagree": 0}, "on_each_pair's_order": {"agree": 8, "disagree": 0, "too_close_to_tell": 2}, "mean_difference": 0.344, "mean_absolute_difference_as_percent_of_the_mean_size": 20.0, "mean_absolute_difference_in_changes_between_members_as_percent_of_their_mean_size": 92.1}}}, {"quantity": "the reaction energy between the separated reactants and products, in eV", "methods_and_checks": ["Plane-wave PAW DFT, with waves that fade out about a cutoff of 510 eV and end at 561, the one k-point (¼, ¼, ¼) and 0.01 eV of Gaussian smearing. A learned potential proposed each route, and r²SCAN and HSE06 each relaxed its ends and its elastic band, unless a member's note says otherwise. The other hybrids are single points on HSE06's path, and the other functionals on r²SCAN's. Each member has its own lowest route, so the partner atoms can differ, as well as what the series changes. A route has a start and an end. Each is this route's own local minimum, with the reactants or the products side by side, and their lowest form can lie well under it. A site alone was relaxed once from the clean stack's structure, with no search for lower forms. Against 10 measured activation energies of H₂'s reaction with dangling bonds and of the H's loss, with zero-point terms, HSE06 was 0.35 eV off on average (16% of their size). That missed our marks, but beat predicting no change between like cases. The others' mean misses were: HISS 0.36 eV (17%), r²SCAN 0.39 eV (18%). At the Si and Ge of a channel, its barriers counted from H₂ in the gas were on average 0.33 eV too low (21%), and its energies to free an H atom 0.48 eV too high (18%). Some of the measured barriers count from H₂ dissolved in the oxide, which could move that first error by 0.1 eV (6%) either way. Those are all in Si, SiGe, SiC or SiO₂, and no other material's, passivant's or step's energy was checked. On SiO₂ on relaxed Si₀.₂₅Ge₀.₇₅(001): The alloy's order has two planes of pure Ge and two of half Ge in turn, which a trend with depth will follow."], "members": [{"member": "HCl", "note": "In HSE06 and r²SCAN the H that is given off ends bonded to Si92, and not as a free atom.", "HSE06": 1.66, "HISS": 1.53, "LC-ωPBE": 1.51, "r²SCAN": 1.53, "r²SCAN+rVV10": 1.3, "RPBE": 2.24}, {"member": "HF", "note": "In HSE06 and r²SCAN the H that is given off ends bonded to Si92, and not as a free atom.", "HSE06": 1.39, "HISS": 1.29, "LC-ωPBE": 1.17, "r²SCAN": 1.25, "r²SCAN+rVV10": 1.17, "RPBE": 1.67}, {"member": "H₂", "note": "In HSE06 and r²SCAN the H that is given off ends bonded to Si92, and not as a free atom.", "HSE06": 1.47, "HISS": 1.37, "LC-ωPBE": 1.27, "r²SCAN": 1.57, "r²SCAN+rVV10": 1.53, "RPBE": 1.77}], "agreement": {"margin": 0.05, "all methods": {"on_each_member's_sign": {"agree": 3, "disagree": 0}, "on_each_pair's_order": {"agree": 2, "disagree": 1}}, "HISS against HSE06": {"on_each_member's_sign": {"agree": 3, "disagree": 0}, "on_each_pair's_order": {"agree": 3, "disagree": 0}, "mean_difference": -0.11, "mean_absolute_difference_as_percent_of_the_mean_size": 7.3, "mean_absolute_difference_in_changes_between_members_as_percent_of_their_mean_size": 11.1}, "LC-ωPBE against HSE06": {"on_each_member's_sign": {"agree": 3, "disagree": 0}, "on_each_pair's_order": {"agree": 3, "disagree": 0}, "mean_difference": -0.19, "mean_absolute_difference_as_percent_of_the_mean_size": 12.6, "mean_absolute_difference_in_changes_between_members_as_percent_of_their_mean_size": 25.9}, "r²SCAN against HSE06": {"on_each_member's_sign": {"agree": 3, "disagree": 0}, "on_each_pair's_order": {"agree": 2, "disagree": 0, "too_close_to_tell": 1}, "mean_difference": -0.0567, "mean_absolute_difference_as_percent_of_the_mean_size": 8.2, "mean_absolute_difference_in_changes_between_members_as_percent_of_their_mean_size": 88.9}, "r²SCAN+rVV10 against HSE06": {"on_each_member's_sign": {"agree": 3, "disagree": 0}, "on_each_pair's_order": {"agree": 2, "disagree": 1}, "mean_difference": -0.173, "mean_absolute_difference_as_percent_of_the_mean_size": 14.2, "mean_absolute_difference_in_changes_between_members_as_percent_of_their_mean_size": 155.6}, "RPBE against HSE06": {"on_each_member's_sign": {"agree": 3, "disagree": 0}, "on_each_pair's_order": {"agree": 3, "disagree": 0}, "mean_difference": 0.387, "mean_absolute_difference_as_percent_of_the_mean_size": 25.7, "mean_absolute_difference_in_changes_between_members_as_percent_of_their_mean_size": 111.1}}}]}